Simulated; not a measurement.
{"formula": "SnTe", "space_group": "Fm-3m", "property": "an insulator's quasiparticle gap, as photoemission measures it", "method": {"name": "G₀W₀, starting from the crystal as relaxed in r²SCAN", "program": "dft", "settings": {"start": "r²SCAN"}, "as_run": ["G₀W₀ from r²SCAN, by the DFT code, on the structure that r²SCAN relaxed in the DFT code, with the screening's full dependence on frequency and without spin–orbit coupling or phonons."], "by_quantity": ["band gap, least direct gap: G₀W₀ from r²SCAN"], "in_general": "One step of many-body perturbation theory corrects a starting functional's band edges for screened exchange and correlation. Excitons, phonons and spin–orbit coupling, which usually lower absorption edges, are left out. Started from r²SCAN it averaged 0.1 eV above 24 simple solids' measured gaps, and started from HSE06 0.3, scattering by 0.2. From r²SCAN, shallow filled d levels left gaps too narrow, by 1.4 eV in CuCl and 0.5 in ZnO, probably partly because our basis is incomplete. The DFT code calculates the quasiparticle levels. Our own scripts extrapolate them in plane waves and k-points, interpolate the corrections onto the crystal's denser bands, and for heavy atoms may estimate spin–orbit coupling from its effect in r²SCAN."}, "notes": ["G₀W₀ from r²SCAN, by the DFT code, on the structure that r²SCAN relaxed in the DFT code, with the screening's full dependence on frequency and without spin–orbit coupling or phonons."], "caution": "Some of these results are doubtful; see the notes after them.", "structure": {"cell": {"a": 6.37}, "sites": [["Sn", "4a", 0, 0, 0], ["Te", "4b", 0.5, 0.5, 0.5]], "relaxed_in": "r²SCAN", "starting_structure": "a measured one from the Crystallography Open Database"}, "values": {"band_gap_by_G₀W₀_from_r²SCAN_in_eV": 0.27, "least_direct_gap_by_G₀W₀_from_r²SCAN_in_eV": 0.27, "excess_of_the_least_direct_gap_over_the_band_gap_by_G₀W₀_from_r²SCAN_in_eV": 0}, "notes_on_the_results": {"notes": ["Band gap by G₀W₀: 0.27 eV, direct, at L.", "In r²SCAN, G₀W₀'s two edge states lie 0.13 eV apart. With bare exact exchange in place of r²SCAN's exchange and correlation they would lie 3.2 eV apart, so screening takes back 2.9 eV. The quasiparticles' weights Z are 0.76 at the top and 0.77 at the bottom.", "Convergence: 216 k-points, with the screening and the empty bands cut off at 100 eV, give an unconverged 0.14 eV. Extrapolating the mesh, from 64 and 216 points, changes that by +0.02 eV. Extrapolating the basis, by runs with harder PAW files and cutoffs of up to 600 eV on a coarser mesh, changes it by +0.11 eV. The numerical error is about ±0.06 eV, mostly from the basis.", "So narrow a gap in r²SCAN screens too strongly, and one step of GW from it is unreliable. Spin–orbit coupling on Sn and Te can narrow the gap by tenths of an eV or more where their p or d states form a band edge, above all a degenerate one. It leaves r²SCAN with a least direct gap of 0.10 eV, too narrow to rule out an inversion of the bands, so its effect isn't estimated."], "on_the_method": {"caveats": ["So narrow a gap in r²SCAN screens too strongly, and one step of GW from it is unreliable. Spin–orbit coupling on Sn and Te can narrow the gap by tenths of an eV or more where their p or d states form a band edge, above all a degenerate one. It leaves r²SCAN with a least direct gap of 0.10 eV, too narrow to rule out an inversion of the bands, so its effect isn't estimated.", "The numerical error is about ±0.06 eV, mostly from the basis."], "uncertainty_of_the_calculation": {"band gap": "0.06 eV"}}}, "run_times": {"this_calculation": ["G₀W₀@r²SCAN quasiparticle energies with their ground state, 6 runs (2 atoms): from 2 s (2×2×2 k-mesh, 162 bands, 100 eV screening cutoff) to 6.4 min (2×2×2 k-mesh, 2,175 bands, 600 eV screening cutoff) on 4 vCPUs (Intel Xeon), summing to 10 min.", "r²SCAN single point with band energies, 2 runs (2 atoms): 1 s (7×7×7 k-mesh, bands at 13 k-points) and 2 s (6×6×6 k-mesh, bands at 6 k-points) on 4 vCPUs (Intel Xeon).", "r²SCAN+SOC single point with band energies, 2 runs (2 atoms, 6×6×6 k-mesh): 7 s (bands at 6 k-points) and 11 s (with a search for the band edges over many further k-points) on 4 vCPUs (Intel Xeon).", "Together these used 41 vCPU-minutes."]}}